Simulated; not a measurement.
{"formula": "Na2Lu3(TeO3)4I3", "space_group": "P2/c", "property": "relaxed structure and formation energy", "method": {"name": "r²SCAN", "program": "our DFT code", "known_error": "On oxides and halides in our tests, it missed measured formation enthalpies by 0.07 eV per atom and volumes by 1% on average. Its competing phases and elements may have used any of our builds. Put on one zero, their energies agreed within 0.13 meV per atom in nine of ten, but about one magnetic run in fifty ended in another state."}, "notes": ["A learned potential took the relaxation's first steps, and DFT finished it. No distortion of lower symmetry was looked for, except any that an order of spins or orbitals brings, so the crystal may be unstable against one.", "The values with spin–orbit coupling rest on a further run, with no atom moved. All the others leave it out. In our tests on six compounds, our DFT code and VASP differed by 0.01 eV per atom on average in the coupling's effect on the formation energy.", "The hull is built from a list of measured and predicted phases of these elements, in the same method. Most of those were relaxed by a learned potential and then loosely by DFT, which in a few left the potential's cell as it was.", "A label such as Lu1 counts that element's sites, in the structure's order.", "Our list of phases has no other structure of this formula, so none was compared.", "The gap in r²SCAN is typically 20 to 30% too narrow, by our tests.", "With spin–orbit coupling a gap in r²SCAN is usually too narrow, so it needn't be nearer the real one than the gap without."], "caution": "Some of these results are doubtful; see the notes after them.", "values": {"formation_energy_eV_per_atom": -2.052, "energy_above_hull_meV_per_atom": 0, "cohesive_energy_eV_per_atom": 4.64, "band_gap_eV": 2.51, "gap_is_direct": false, "least_direct_gap_eV": 2.67, "density_g_per_cm3": 6.45, "volume_Å3_per_atom": 17.75, "magnetic_order": "none", "formation_energy_with_spin_orbit_eV_per_atom": -2.038, "band_gap_with_spin_orbit_eV": 2.39, "least_direct_gap_with_spin_orbit_eV": 2.56, "dimensions_of_bonding": 3, "is_polar": false, "nearest_neighbours_Å": {"Te–O": 1.89, "Na–O": 2.25, "Lu–O": 2.27, "Na–I": 3.29}, "neighbours": {"Na": "4 O (2 at 2.25 to 2.27 and 2 at 2.72 to 2.95 Å, the nearest two 109° apart) and 4 I at 3.29 to 3.41 Å [NaO₄I₄ square antiprism]", "Lu1 and Lu2": "8 O at 2.27 to 2.48 Å", "Te1 and Te2": "3 O at 1.89 to 1.91 Å and 2 I at 3.44 to 3.49 Å [TeO₃ trigonal pyramid]", "I1": "2 Na at 3.29 Å and 2 Te at 3.48 Å", "I2": "3 Na (1 at 3.32, 1 at 3.39 and 1 at 3.41 Å) and 3 Te (1 at 3.44, 1 at 3.46 and 1 at 3.49 Å)", "O1 and O2": "1 Te at 1.89 to 1.90 Å and 2 Lu at 2.27 to 2.38 Å", "O3 and O4": "1 Te at 1.89 to 1.90 Å, 2 Lu at 2.27 to 2.41 Å and 1 Na at 2.72 to 2.95 Å", "O5 and O6": "1 Te at 1.90 to 1.91 Å, 1 Na at 2.25 to 2.27 Å and 2 Lu at 2.38 to 2.48 Å"}, "shortest_distances_of_other_pairs_Å": {"Na–Te": 3.58, "Na–Lu": 3.83, "Lu–Lu": 3.9}, "lowest_mixture_of_other_formulas": [{"formula": "Lu2Te4O11", "space_group": "C2/c", "share_of_atoms": 0.607, "formation_energy_eV_per_atom": -1.965, "structure_is_from": "the Materials Project"}, {"formula": "Lu6TeO12", "space_group": "R-3", "share_of_atoms": 0.17, "formation_energy_eV_per_atom": -3.371, "structure_is_from": "the Materials Project"}, {"formula": "NaI", "space_group": "Fm-3m", "share_of_atoms": 0.128, "formation_energy_eV_per_atom": -1.484, "structure_is_from": "the Materials Project"}, {"formula": "Na2TeI6", "space_group": "P-31c", "share_of_atoms": 0.088, "formation_energy_eV_per_atom": -0.746, "structure_is_by_analogy": true}, {"formula": "Te2I", "space_group": "C2/m", "share_of_atoms": 0.008, "formation_energy_eV_per_atom": -0.072, "structure_is_from": "our own calculations"}], "energy_above_that_mixture_meV_per_atom": -32}, "structure": {"cell": {"a": 9.256, "b": 5.529, "c": 16.646, "beta": 89.95}, "sites": [["Na", "4g", 0.2965, 0.2349, 0.0877], ["Lu", "2e", 0, 0.2531, 0.25], ["Lu", "4g", 0.0009, 0.2471, 0.9154], ["Te", "4g", 0.2443, 0.2107, 0.434], ["Te", "4g", 0.2479, 0.2936, 0.7324], ["I", "2f", 0.5, 0.2422, 0.25], ["I", "4g", 0.4963, 0.2555, 0.9173], ["O", "4g", 0.1195, 0.0819, 0.3549], ["O", "4g", 0.1266, 0.4239, 0.8137], ["O", "4g", 0.1266, 0.4551, 0.4785], ["O", "4g", 0.1334, 0.043, 0.6877], ["O", "4g", 0.1526, 0.0083, 0.0068], ["O", "4g", 0.157, 0.4916, 0.1587]], "relaxed_in": "r²SCAN", "before_relaxation": {"source": "a calculated one from the Materials Project", "space_group": "P2/c", "cell": {"a": 9.219, "b": 5.49, "c": 16.523, "beta": 90}, "sites": [["Na", "4g", 0.2944, 0.2379, 0.0867], ["Lu", "2e", 0, 0.2541, 0.25], ["Lu", "4g", 0.001, 0.246, 0.9154], ["Te", "4g", 0.2446, 0.2135, 0.4336], ["Te", "4g", 0.2481, 0.2907, 0.7328], ["I", "2f", 0.5, 0.2437, 0.25], ["I", "4g", 0.4952, 0.2558, 0.9174], ["O", "4g", 0.1194, 0.082, 0.3543], ["O", "4g", 0.1265, 0.4238, 0.8144], ["O", "4g", 0.1266, 0.4588, 0.4789], ["O", "4g", 0.1324, 0.04, 0.6876], ["O", "4g", 0.1514, 0.0061, 0.0067], ["O", "4g", 0.156, 0.4936, 0.1588]]}}, "notes_on_the_results": {"notes": ["Through its 4 I and 4 O, Na shares faces with 2 Te, edges with 2 Na, 4 Lu and 3 Te, and corners with 3 Na and 3 Te. Through its 8 O, Lu1 shares edges with 2 Na, 4 Lu and 2 Te, and corners with 4 Te. Through its 8 O, Lu2 shares edges with 3 Na, 4 Lu and 3 Te, and corners with 2 Te. Through its 2 I and 3 O, Te1 shares a face with 1 Na, edges with 2 Na, 2 Lu and 1 Te, and corners with 1 Na, 2 Lu and 2 Te (Te–I–Te 93 to 124°). Through its 2 I and 3 O, Te2 shares a face with 1 Na, edges with 1 Na and 2 Lu, and corners with 2 Na, 2 Lu and 3 Te (Te–I–Te 85 to 124°).", "The formation energy is relative to bcc Na, hcp Lu (ferromagnetic in r²SCAN, unlike the real metal; the moments lower that metal by about 25 meV per Lu atom), trigonal Te, solid I₂ and O₂ molecules.", "The Te₂I in the mixture lies 4 meV per atom below a measured form, which is in space group Pnma (COD 1527658).", "The relaxed crystal is itself among the listed phases, one from the Materials Project, and the Materials Project or the COD lists a sample in its space group.", "No moments survive from a start with parallel spins.", "The band gap is indirect, from the zone-boundary point k = (0, 0.5, 0.5) to the zone-boundary point k = (0.5, 0, 0). The least direct gap lies at a point near k = (0.06, 0.42, −0.23). Here k is in the reciprocal axes of the conventional cell.", "Its band edges weren't searched for again with spin–orbit coupling, so its gap with that may be too wide."]}, "run_times": {"relaxation_and_ground_state": ["The learned potential PET-MAD, first guess at the structure, which DFT may not use (48 atoms): 20 s on 4 vCPUs (Intel Xeon).", "Our DFT code, r²SCAN single point, 2 runs (48 atoms): 20 s (12 k-points, spin-polarised) and 29 s (60 k-points) on 16 vCPUs (AMD EPYC).", "Our DFT code, r²SCAN single point (48 atoms, 8 k-points): 25 s on 4 vCPUs (AMD EPYC).", "Our DFT code, r²SCAN relaxation (48 atoms, 12 k-points, 6 steps): 24 s on 16 vCPUs (AMD EPYC).", "Our DFT code, r²SCAN single point with band energies, 5 runs (48 atoms, 12 k-points): from 11 s (bands at 10 k-points) to 38 s (bands at 43 k-points) on 16 vCPUs (AMD EPYC), summing to 2.4 min.", "Our DFT code, r²SCAN+SOC single point with band energies (48 atoms, 8 k-points, bands at 14 k-points): 80 s on 16 vCPUs (AMD EPYC).", "Together these used 83 vCPU-minutes."]}}